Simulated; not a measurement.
{"material": "amorphous Zn₀.₉Zr₀.₁O₁.₁ on GaN", "family": "amorphous insulators on GaN and silicon carbide", "design": {"channel": "GaN", "host": "Zn", "guest": "Zr", "share": 0.1, "nitrogen": 0}, "what": "one periodic stack of amorphous Zn₀.₉Zr₀.₁O₁.₁ and GaN(0001), with two interfaces", "formula": "Ga120Zn60Zr7H18N120O83", "method": "Quenched from the melt with the learned potential PET-MAD, and partly relaxed in r²SCAN with the channel's inner planes held. The barriers use this stack's line-up, HSE06 edges for the channel, and dielectric-dependent PBE0 edges for the vibrating glass. The channel is two mirrored halves, whose backs are capped with hydrogen and face each other across a gap.", "check_against_measurements": {"summary": "Barriers for holes were compared with 18 photoemission values from three groups, mostly of simple oxides on GaN. A change of insulator within one group's values was 0.63 eV off, against 1.03 eV for predicting no change, but among the metal oxides alone it was hardly better than predicting no change. Barriers for electrons failed the same check (1.6 eV off, no better than no change), and oxynitrides, the interface's own dipole and the other properties are unchecked.", "properties": {"barrier for holes": {"bar": "missed, with an error in a change of 0.63 eV, where 0.5 was allowed and predicting no change gives 1.03", "least_change_taken_as_resolved": "0.65 eV"}}, "failed": {"barrier for electrons": "an error in a change of 1.63 eV, against a bar of 0.50 and 1.60 for predicting no change"}}, "known_limit": "Against 12 measured cases on GaN and SiC, ten of this method's conduction edges were within about 0.8 eV, as often high as low. MgO's was about 3 eV too low, and that of an oxide of Al and Ti 1.5 eV too high. So a change in the barrier for electrons between insulators was no better than predicting none.", "caveats": ["By our own rule, a cell is partly crystallised if its cations' strongest Bragg peak is over half a perfect crystal's. Glassy ones have 0.15 to 0.4 of it, and some lie between.", "The hybrid's gaps of these glasses can miss those of real films by about 2 eV either way. Silica's is 9.9 eV against a measured 8.9 (Afanas'ev and Stesmans, 2000), and MgO's barriers on GaN are 2.3 eV for holes and 0.1 for electrons, against a measured 1.2 and 2.8 (Supardan and colleagues, 2019)."], "against_photoemission": "This very pair wasn't compared. In the check's ZnO on GaN, the barrier for holes is 0.71 eV below one group's measured value. This design may miss by another amount.", "quench_ps": 14.7, "partly_crystallised": false, "strongest_bragg_peak_of_the_cations": 0.332, "barriers_ev": {"electrons": -0.283, "holes": 0.439}, "r2scan_gap_at_one_k_point_ev": 1.779, "largest_force_left_ev_angstrom": 0.1, "structure_from_learned_potential": {"lattice_angstrom": [[9.567, 5.524, 0.0], [-9.567, 5.524, 0.0], [0.0, 0.0, 49.137]], "sites_fractional": [["Ga", 0.9998, 0.5004, 0.5715], ["Ga", 0.1652, 0.8337, 0.5698], ["Ga", 0.0015, 0.0008, 0.5708], ["Ga", 0.1665, 0.3333, 0.5713], ["Ga", 0.3328, 0.6656, 0.57], ["Ga", 0.3318, 0.1678, 0.5697], ["Ga", 0.4997, 0.4996, 0.5705], ["Ga", 0.6682, 0.8347, 0.5724], ["Ga", 0.5019, 0.0019, 0.5707], ["Ga", 0.6677, 0.3334, 0.5701], ["Ga", 0.834, 0.6686, 0.5713], ["Ga", 0.8329, 0.1675, 0.5714], ["N", 0.1658, 0.6659, 0.5578], ["N", 0.3342, 0.0004, 0.5578], ["N", 0.1655, 0.1681, 0.5574], ["N", 0.3327, 0.4988, 0.5578], ["N", 0.5012, 0.8337, 0.5584], ["N", 0.5013, 0.3343, 0.5576], ["N", 0.6666, 0.6682, 0.5585], ["N", 0.8328, 0.0005, 0.5586], ["N", 0.6676, 0.1671, 0.5577], ["N", 0.8343, 0.5015, 0.5582], ["N", 0.999, 0.8336, 0.5575], ["N", 0.9997, 0.3338, 0.5584], ["Ga", 0.1663, 0.6663, 0.5181], ["Ga", 0.3337, 0.0, 0.5181], ["Ga", 0.1663, 0.1669, 0.518], ["Ga", 0.3331, 0.4994, 0.5181], ["Ga", 0.5006, 0.8334, 0.5184], ["Ga", 0.5004, 0.3337, 0.518], ["Ga", 0.6669, 0.6674, 0.5185], ["Ga", 0.8331, 0.0, 0.5186], ["Ga", 0.667, 0.1666, 0.5181], ["Ga", 0.8337, 0.5005, 0.5183], ["Ga", 0.9996, 0.8334, 0.518], ["Ga", 1.0, 0.3333, 0.5185], ["N", 0.0, 0.5, 0.5051], ["N", 0.1667, 0.8333, 0.5051], ["N", 0.0, 0.0, 0.5051], ["N", 0.1667, 0.3333, 0.5051], ["N", 0.3333, 0.6667, 0.5051], ["N", 0.3333, 0.1667, 0.5051], ["N", 0.5, 0.5, 0.5051], ["N", 0.6667, 0.8333, 0.5051], ["N", 0.5, 0.0, 0.5051], ["N", 0.6667, 0.3333, 0.5051], ["N", 0.8333, 0.6667, 0.5051], ["N", 0.8333, 0.1667, 0.5051], ["Ga", 0.0, 0.5, 0.4653], ["Ga", 0.1667, 0.8333, 0.4653], ["Ga", 0.0, 0.0, 0.4653], ["Ga", 0.1667, 0.3333, 0.4653], ["Ga", 0.3333, 0.6667, 0.4653], ["Ga", 0.3333, 0.1667, 0.4653], ["Ga", 0.5, 0.5, 0.4653], ["Ga", 0.6667, 0.8333, 0.4653], ["Ga", 0.5, 0.0, 0.4653], ["Ga", 0.6667, 0.3333, 0.4653], ["Ga", 0.8333, 0.6667, 0.4653], ["Ga", 0.8333, 0.1667, 0.4653], ["N", 0.1667, 0.6667, 0.4523], ["N", 0.3333, 1.0, 0.4523], ["N", 0.1667, 0.1667, 0.4523], ["N", 0.3333, 0.5, 0.4523], ["N", 0.5, 0.8333, 0.4523], ["N", 0.5, 0.3333, 0.4523], ["N", 0.6667, 0.6667, 0.4523], ["N", 0.8333, 1.0, 0.4523], ["N", 0.6667, 0.1667, 0.4523], ["N", 0.8333, 0.5, 0.4523], ["N", 0.0, 0.8333, 0.4523], ["N", 1.0, 0.3333, 0.4523], ["Ga", 0.1667, 0.6667, 0.4124], ["Ga", 0.3333, 1.0, 0.4124], ["Ga", 0.1667, 0.1667, 0.4124], ["Ga", 0.3333, 0.5, 0.4124], ["Ga", 0.5, 0.8333, 0.4124], ["Ga", 0.5, 0.3333, 0.4124], ["Ga", 0.6667, 0.6667, 0.4124], ["Ga", 0.8333, 1.0, 0.4124], ["Ga", 0.6667, 0.1667, 0.4124], ["Ga", 0.8333, 0.5, 0.4124], ["Ga", 0.0, 0.8333, 0.4124], ["Ga", 1.0, 0.3333, 0.4124], ["N", 0.0, 0.5, 0.3994], ["N", 0.1667, 0.8333, 0.3994], ["N", 0.0, 0.0, 0.3994], ["N", 0.1667, 0.3333, 0.3994], ["N", 0.3333, 0.6667, 0.3994], ["N", 0.3333, 0.1667, 0.3994], ["N", 0.5, 0.5, 0.3994], ["N", 0.6667, 0.8333, 0.3994], ["N", 0.5, 0.0, 0.3994], ["N", 0.6667, 0.3333, 0.3994], ["N", 0.8333, 0.6667, 0.3994], ["N", 0.8333, 0.1667, 0.3994], ["Ga", 0.0, 0.5, 0.3596], ["Ga", 0.1667, 0.8333, 0.3596], ["Ga", 0.0, 0.0, 0.3596], ["Ga", 0.1667, 0.3333, 0.3596], ["Ga", 0.3333, 0.6667, 0.3596], ["Ga", 0.3333, 0.1667, 0.3596], ["Ga", 0.5, 0.5, 0.3596], ["Ga", 0.6667, 0.8333, 0.3596], ["Ga", 0.5, 0.0, 0.3596], ["Ga", 0.6667, 0.3333, 0.3596], ["Ga", 0.8333, 0.6667, 0.3596], ["Ga", 0.8333, 0.1667, 0.3596], ["N", 0.1667, 0.6667, 0.3466], ["N", 0.3333, 1.0, 0.3466], ["N", 0.1667, 0.1667, 0.3466], ["N", 0.3333, 0.5, 0.3466], ["N", 0.5, 0.8333, 0.3466], ["N", 0.5, 0.3333, 0.3466], ["N", 0.6667, 0.6667, 0.3466], ["N", 0.8333, 1.0, 0.3466], ["N", 0.6667, 0.1667, 0.3466], ["N", 0.8333, 0.5, 0.3466], ["N", 0.0, 0.8333, 0.3466], ["N", 1.0, 0.3333, 0.3466], ["H", 0.3333, 1.0, 0.3258], ["H", 0.1667, 0.1667, 0.3258], ["H", 0.3333, 0.5, 0.3258], ["H", 0.5, 0.8333, 0.3258], ["H", 0.6667, 0.6667, 0.3258], ["H", 0.6667, 0.1667, 0.3258], ["H", 0.8333, 0.5, 0.3258], ["H", 0.0, 0.8333, 0.3258], ["H", 1.0, 0.3333, 0.3258], ["Ga", 0.9975, 0.4982, 0.9993], ["Ga", 0.1708, 0.8337, 0.9986], ["Ga", 0.0024, 0.9989, 0.0006], ["Ga", 0.167, 0.3315, 0.0009], ["Ga", 0.3304, 0.6655, 0.0009], ["Ga", 0.3332, 0.1649, 0.9998], ["Ga", 0.5006, 0.5011, 0.0009], ["Ga", 0.6665, 0.8327, 0.9989], ["Ga", 0.5035, 0.0033, 0.0005], ["Ga", 0.6648, 0.333, 0.0001], ["Ga", 0.8408, 0.6728, 0.9995], ["Ga", 0.8342, 0.1657, 0.0021], ["N", 0.1638, 0.6646, 0.0129], ["N", 0.3355, 0.9998, 0.0129], ["N", 0.1687, 0.167, 0.0136], ["N", 0.3336, 0.5001, 0.0131], ["N", 0.4997, 0.8334, 0.0126], ["N", 0.5003, 0.3343, 0.0132], ["N", 0.6693, 0.6684, 0.0124], ["N", 0.8323, 0.9968, 0.0132], ["N", 0.6679, 0.1693, 0.0134], ["N", 0.8318, 0.5002, 0.0125], ["N", 0.0057, 0.834, 0.0132], ["N", 0.0013, 0.3333, 0.0135], ["Ga", 0.1658, 0.6666, 0.0526], ["Ga", 0.3332, 0.9997, 0.0526], ["Ga", 0.1671, 0.1667, 0.0529], ["Ga", 0.3334, 0.4999, 0.053], ["Ga", 0.5004, 0.8335, 0.0526], ["Ga", 0.5001, 0.3333, 0.0528], ["Ga", 0.6675, 0.6674, 0.0524], ["Ga", 0.8332, 0.999, 0.0529], ["Ga", 0.6665, 0.1671, 0.0531], ["Ga", 0.8333, 0.5001, 0.0524], ["Ga", 0.001, 0.8332, 0.0527], ["Ga", 0.0005, 0.334, 0.053], ["N", 0.0, 0.5, 0.0659], ["N", 0.1667, 0.8333, 0.0659], ["N", 0.0, 0.0, 0.0659], ["N", 0.1667, 0.3333, 0.0659], ["N", 0.3333, 0.6667, 0.0659], ["N", 0.3333, 0.1667, 0.0659], ["N", 0.5, 0.5, 0.0659], ["N", 0.6667, 0.8333, 0.0659], ["N", 0.5, 0.0, 0.0659], ["N", 0.6667, 0.3333, 0.0659], ["N", 0.8333, 0.6667, 0.0659], ["N", 0.8333, 0.1667, 0.0659], ["Ga", 0.0, 0.5, 0.1057], ["Ga", 0.1667, 0.8333, 0.1057], ["Ga", 0.0, 0.0, 0.1057], ["Ga", 0.1667, 0.3333, 0.1057], ["Ga", 0.3333, 0.6667, 0.1057], ["Ga", 0.3333, 0.1667, 0.1057], ["Ga", 0.5, 0.5, 0.1057], ["Ga", 0.6667, 0.8333, 0.1057], ["Ga", 0.5, 0.0, 0.1057], ["Ga", 0.6667, 0.3333, 0.1057], ["Ga", 0.8333, 0.6667, 0.1057], ["Ga", 0.8333, 0.1667, 0.1057], ["N", 0.1667, 0.6667, 0.1187], ["N", 0.3333, 1.0, 0.1187], ["N", 0.1667, 0.1667, 0.1187], ["N", 0.3333, 0.5, 0.1187], ["N", 0.5, 0.8333, 0.1187], ["N", 0.5, 0.3333, 0.1187], ["N", 0.6667, 0.6667, 0.1187], ["N", 0.8333, 1.0, 0.1187], ["N", 0.6667, 0.1667, 0.1187], ["N", 0.8333, 0.5, 0.1187], ["N", 0.0, 0.8333, 0.1187], ["N", 1.0, 0.3333, 0.1187], ["Ga", 0.1667, 0.6667, 0.1586], ["Ga", 0.3333, 1.0, 0.1586], ["Ga", 0.1667, 0.1667, 0.1586], ["Ga", 0.3333, 0.5, 0.1586], ["Ga", 0.5, 0.8333, 0.1586], ["Ga", 0.5, 0.3333, 0.1586], ["Ga", 0.6667, 0.6667, 0.1586], ["Ga", 0.8333, 1.0, 0.1586], ["Ga", 0.6667, 0.1667, 0.1586], ["Ga", 0.8333, 0.5, 0.1586], ["Ga", 0.0, 0.8333, 0.1586], ["Ga", 1.0, 0.3333, 0.1586], ["N", 0.0, 0.5, 0.1716], ["N", 0.1667, 0.8333, 0.1716], ["N", 0.0, 0.0, 0.1716], ["N", 0.1667, 0.3333, 0.1716], ["N", 0.3333, 0.6667, 0.1716], ["N", 0.3333, 0.1667, 0.1716], ["N", 0.5, 0.5, 0.1716], ["N", 0.6667, 0.8333, 0.1716], ["N", 0.5, 0.0, 0.1716], ["N", 0.6667, 0.3333, 0.1716], ["N", 0.8333, 0.6667, 0.1716], ["N", 0.8333, 0.1667, 0.1716], ["Ga", 0.0, 0.5, 0.2114], ["Ga", 0.1667, 0.8333, 0.2114], ["Ga", 0.0, 0.0, 0.2114], ["Ga", 0.1667, 0.3333, 0.2114], ["Ga", 0.3333, 0.6667, 0.2114], ["Ga", 0.3333, 0.1667, 0.2114], ["Ga", 0.5, 0.5, 0.2114], ["Ga", 0.6667, 0.8333, 0.2114], ["Ga", 0.5, 0.0, 0.2114], ["Ga", 0.6667, 0.3333, 0.2114], ["Ga", 0.8333, 0.6667, 0.2114], ["Ga", 0.8333, 0.1667, 0.2114], ["N", 0.1667, 0.6667, 0.2245], ["N", 0.3333, 1.0, 0.2245], ["N", 0.1667, 0.1667, 0.2245], ["N", 0.3333, 0.5, 0.2245], ["N", 0.5, 0.8333, 0.2245], ["N", 0.5, 0.3333, 0.2245], ["N", 0.6667, 0.6667, 0.2245], ["N", 0.8333, 1.0, 0.2245], ["N", 0.6667, 0.1667, 0.2245], ["N", 0.8333, 0.5, 0.2245], ["N", 0.0, 0.8333, 0.2245], ["N", 1.0, 0.3333, 0.2245], ["H", 0.3333, 1.0, 0.2452], ["H", 0.1667, 0.1667, 0.2452], ["H", 0.3333, 0.5, 0.2452], ["H", 0.5, 0.8333, 0.2452], ["H", 0.6667, 0.6667, 0.2452], ["H", 0.6667, 0.1667, 0.2452], ["H", 0.8333, 0.5, 0.2452], ["H", 0.0, 0.8333, 0.2452], ["H", 1.0, 0.3333, 0.2452], ["O", 0.7255, 0.1929, 0.9159], ["O", 0.384, 0.8187, 0.7073], ["Zn", 0.1833, 0.3578, 0.685], ["Zn", 0.728, 0.7358, 0.7313], ["Zn", 0.3271, 0.1631, 0.6821], ["O", 0.507, 0.0055, 0.6089], ["O", 0.5552, 0.5689, 0.7536], ["Zn", 0.3069, 0.8255, 0.7411], ["O", 0.6233, 0.3094, 0.8643], ["Zn", 0.4581, 0.3869, 0.7328], ["Zn", 0.9823, 0.9996, 0.8937], ["O", 0.4356, 0.9844, 0.7656], ["Zn", 0.6283, 0.3051, 0.6794], ["O", 0.8343, 0.6684, 0.6091], ["Zn", 0.3968, 0.9551, 0.8404], ["O", 0.0742, 0.9092, 0.908], ["O", 0.2887, 0.8323, 0.8729], ["O", 0.643, 0.8301, 0.9608], ["O", 0.0709, 0.8912, 0.802], ["Zn", 0.6321, 0.8056, 0.673], ["O", 0.8737, 0.7011, 0.7197], ["Zn", 0.004, 0.1543, 0.9487], ["Zn", 0.2524, 0.954, 0.8971], ["Zn", 0.4936, 0.1797, 0.625], ["O", 0.1841, 0.8371, 0.9609], ["O", 0.97, 0.5878, 0.8415], ["Zn", 0.1662, 0.5019, 0.6262], ["O", 0.9625, 0.485, 0.7195], ["Zn", 0.9624, 0.7495, 0.757], ["O", 0.7971, 0.7683, 0.8203], ["O", 0.0067, 0.0029, 0.6082], ["O", 0.0922, 0.1996, 0.8802], ["O", 0.3571, 0.3569, 0.855], ["Zn", 0.2017, 0.0437, 0.7425], ["O", 0.7262, 0.2936, 0.8134], ["Zr", 0.9607, 0.9894, 0.7923], ["O", 0.8711, 0.0531, 0.9185], ["Zn", 0.411, 0.9557, 0.6758], ["O", 0.2726, 0.7843, 0.657], ["O", 0.828, 0.1581, 0.9644], ["O", 0.3315, 0.6621, 0.6081], ["Zn", 0.3134, 0.665, 0.677], ["O", 0.8998, 0.0639, 0.6568], ["Zn", 0.0119, 0.679, 0.6283], ["Zn", 0.1018, 0.5208, 0.7493], ["O", 0.7938, 0.0156, 0.8097], ["O", 0.498, 0.4994, 0.6085], ["Zn", 0.7312, 0.1346, 0.8255], ["O", 0.5917, 0.7607, 0.7141], ["O", 0.5277, 0.6926, 0.8075], ["Zn", 0.672, 0.0045, 0.6282], ["O", 0.6097, 0.4438, 0.705], ["O", 0.1635, 0.8303, 0.6075], ["Zn", 0.3375, 0.8397, 0.6219], ["O", 0.3198, 0.6596, 0.9627], ["O", 0.581, 0.9851, 0.8527], ["Zn", 0.945, 0.7091, 0.8182], ["Zn", 0.8823, 0.2762, 0.7339], ["Zn", 0.6843, 0.5202, 0.9535], ["O", 0.9104, 0.5826, 0.6597], ["Zr", 0.4152, 0.7423, 0.8832], ["O", 0.4345, 0.1163, 0.9033], ["O", 0.1691, 0.3282, 0.9625], ["O", 0.8504, 0.958, 0.8643], ["Zn", 0.6078, 0.1393, 0.8821], ["Zn", 0.8279, 0.4064, 0.7823], ["O", 0.081, 0.3865, 0.9125], ["O", 0.3491, 0.1758, 0.9628], ["Zn", 0.9122, 0.233, 0.8967], ["O", 0.8312, 0.1702, 0.6097], ["O", 0.5452, 0.3737, 0.6516], ["Zn", 0.0032, 0.165, 0.6249], ["O", 0.792, 0.2957, 0.6665], ["Zn", 0.1632, 0.6613, 0.8463], ["Zn", 0.1215, 0.2244, 0.7309], ["Zn", 0.9736, 0.1569, 0.8476], ["O", 0.6692, 0.3296, 0.6081], ["Zn", 0.4173, 0.6116, 0.7333], ["Zn", 0.7895, 0.4967, 0.7244], ["Zn", 0.586, 0.9309, 0.7144], ["Zr", 0.6842, 0.001, 0.9369], ["O", 0.5502, 0.701, 0.8633], ["O", 0.57, 0.4615, 0.8134], ["Zn", 0.2605, 0.1896, 0.8319], ["O", 0.6157, 0.9709, 0.6676], ["O", 0.4811, 0.1392, 0.7006], ["Zn", 0.5528, 0.2863, 0.8247], ["Zn", 0.4645, 0.2975, 0.8839], ["Zn", 0.5686, 0.5335, 0.6748], ["Zn", 0.832, 0.3378, 0.6273], ["Zn", 0.3501, 0.8414, 0.9481], ["Zn", 0.489, 0.1603, 0.9423], ["O", 0.9991, 0.4983, 0.6098], ["Zn", 0.8247, 0.3257, 0.9464], ["O", 0.0842, 0.144, 0.8198], ["O", 0.3732, 0.1045, 0.8243], ["O", 0.3681, 0.5969, 0.9118], ["O", 0.6987, 0.1159, 0.7247], ["O", 0.4555, 0.6211, 0.663], ["Zn", 0.3347, 0.3246, 0.947], ["O", 0.505, 0.5058, 0.9619], ["O", 0.3575, 0.0646, 0.652], ["Zn", 0.9101, 0.7312, 0.6803], ["O", 0.8625, 0.2452, 0.8585], ["O", 0.1648, 0.3354, 0.6096], ["O", 0.9923, 0.239, 0.7059], ["O", 0.7372, 0.7187, 0.6628], ["O", 0.2949, 0.6502, 0.7577], ["Zn", 0.0243, 0.8498, 0.9455], ["Zr", 0.6998, 0.8583, 0.8391], ["O", 0.2334, 0.2507, 0.6611], ["Zn", 0.1802, 0.9969, 0.6289], ["O", 0.1438, 0.4859, 0.6658], ["Zr", 0.667, 0.6264, 0.7889], ["Zn", 0.3796, 0.7161, 0.7938], ["O", 0.8501, 0.6822, 0.9615], ["Zr", 0.2405, 0.4005, 0.8878], ["O", 0.695, 0.344, 0.7512], ["O", 0.0704, 0.0978, 0.7609], ["Zn", 0.1535, 0.4929, 0.9455], ["O", 0.9668, 0.3642, 0.7685], ["O", 0.8458, 0.596, 0.7832], ["Zr", 0.5373, 0.1565, 0.7415], ["O", 0.2564, 0.5657, 0.8627], ["Zn", 0.4979, 0.6633, 0.6242], ["O", 0.0275, 0.8894, 0.6559], ["Zn", 0.4811, 0.6561, 0.945], ["Zn", 0.8555, 0.8431, 0.6308], ["O", 0.8194, 0.8181, 0.7666], ["Zn", 0.9733, 0.4772, 0.6801], ["O", 0.9869, 0.4779, 0.962], ["O", 0.3266, 0.1714, 0.6068], ["O", 0.1598, 0.8574, 0.7528], ["O", 0.295, 0.4148, 0.7206], ["Zn", 0.3411, 0.3325, 0.6281], ["Zn", 0.8258, 0.4009, 0.8485], ["Zn", 0.0441, 0.0513, 0.6761], ["O", 0.0095, 0.9986, 0.9639], ["O", 0.3866, 0.2068, 0.7491], ["O", 0.1654, 0.0944, 0.707], ["O", 0.2873, 0.7911, 0.8152], ["Zn", 0.262, 0.931, 0.7913], ["O", 0.3696, 0.3525, 0.9093], ["O", 0.5186, 0.0149, 0.9621], ["Zn", 0.4747, 0.5345, 0.8374], ["Zn", 0.677, 0.5046, 0.6251], ["Zn", 0.8177, 0.1441, 0.681], ["O", 0.6678, 0.8356, 0.611], ["O", 0.4999, 0.8795, 0.916], ["O", 0.66, 0.3363, 0.9607]]}, "structure_after_r2scan": {"lattice_angstrom": [[9.567, 5.524, 0.0], [-9.567, 5.524, 0.0], [0.0, 0.0, 49.137]], "sites_fractional": [["Ga", 0.9988, 0.4998, 0.5717], ["Ga", 0.164, 0.8329, 0.57], ["Ga", 0.0004, 0.0, 0.571], ["Ga", 0.1657, 0.3328, 0.5714], ["Ga", 0.3321, 0.665, 0.5702], ["Ga", 0.3308, 0.1671, 0.5698], ["Ga", 0.4987, 0.4989, 0.5707], ["Ga", 0.6672, 0.8342, 0.5725], ["Ga", 0.501, 0.0014, 0.571], ["Ga", 0.6666, 0.3328, 0.5703], ["Ga", 0.8328, 0.6677, 0.5714], ["Ga", 0.8319, 0.167, 0.5715], ["N", 0.1651, 0.6653, 0.5579], ["N", 0.3333, 0.9998, 0.5579], ["N", 0.1645, 0.1675, 0.5574], ["N", 0.3319, 0.4983, 0.5578], ["N", 0.5004, 0.8334, 0.5585], ["N", 0.5004, 0.3337, 0.5576], ["N", 0.6657, 0.6677, 0.5585], ["N", 0.832, 0.0001, 0.5586], ["N", 0.6666, 0.1665, 0.5577], ["N", 0.8334, 0.5009, 0.5582], ["N", 0.9979, 0.8329, 0.5575], ["N", 0.9989, 0.3333, 0.5584], ["Ga", 0.1662, 0.6662, 0.5182], ["Ga", 0.3336, 0.0, 0.5182], ["Ga", 0.1661, 0.167, 0.5181], ["Ga", 0.333, 0.4994, 0.5182], ["Ga", 0.5006, 0.8335, 0.5185], ["Ga", 0.5003, 0.3336, 0.5181], ["Ga", 0.6668, 0.6673, 0.5186], ["Ga", 0.833, 0.9999, 0.5187], ["Ga", 0.6669, 0.1666, 0.5182], ["Ga", 0.8337, 0.5005, 0.5185], ["Ga", 0.9995, 0.8333, 0.5181], ["Ga", 0.9999, 0.3333, 0.5186], ["N", 0.0, 0.5, 0.5051], ["N", 0.1667, 0.8333, 0.5051], ["N", 0.0, 0.0, 0.5051], ["N", 0.1667, 0.3333, 0.5051], ["N", 0.3333, 0.6667, 0.5051], ["N", 0.3333, 0.1667, 0.5051], ["N", 0.5, 0.5, 0.5051], ["N", 0.6667, 0.8333, 0.5051], ["N", 0.5, 0.0, 0.5051], ["N", 0.6667, 0.3333, 0.5051], ["N", 0.8333, 0.6667, 0.5051], ["N", 0.8333, 0.1667, 0.5051], ["Ga", 0.0, 0.5, 0.4653], ["Ga", 0.1667, 0.8333, 0.4653], ["Ga", 0.0, 0.0, 0.4653], ["Ga", 0.1667, 0.3333, 0.4653], ["Ga", 0.3333, 0.6667, 0.4653], ["Ga", 0.3333, 0.1667, 0.4653], ["Ga", 0.5, 0.5, 0.4653], ["Ga", 0.6667, 0.8333, 0.4653], ["Ga", 0.5, 0.0, 0.4653], ["Ga", 0.6667, 0.3333, 0.4653], ["Ga", 0.8333, 0.6667, 0.4653], ["Ga", 0.8333, 0.1667, 0.4653], ["N", 0.1667, 0.6667, 0.4523], ["N", 0.3333, 1.0, 0.4523], ["N", 0.1667, 0.1667, 0.4523], ["N", 0.3333, 0.5, 0.4523], ["N", 0.5, 0.8333, 0.4523], ["N", 0.5, 0.3333, 0.4523], ["N", 0.6667, 0.6667, 0.4523], ["N", 0.8333, 1.0, 0.4523], ["N", 0.6667, 0.1667, 0.4523], ["N", 0.8333, 0.5, 0.4523], ["N", 0.0, 0.8333, 0.4523], ["N", 1.0, 0.3333, 0.4523], ["Ga", 0.1667, 0.6667, 0.4124], ["Ga", 0.3333, 1.0, 0.4124], ["Ga", 0.1667, 0.1667, 0.4124], ["Ga", 0.3333, 0.5, 0.4124], ["Ga", 0.5, 0.8333, 0.4124], ["Ga", 0.5, 0.3333, 0.4124], ["Ga", 0.6667, 0.6667, 0.4124], ["Ga", 0.8333, 1.0, 0.4124], ["Ga", 0.6667, 0.1667, 0.4124], ["Ga", 0.8333, 0.5, 0.4124], ["Ga", 0.0, 0.8333, 0.4124], ["Ga", 1.0, 0.3333, 0.4124], ["N", 0.0, 0.5, 0.3994], ["N", 0.1667, 0.8333, 0.3994], ["N", 0.0, 0.0, 0.3994], ["N", 0.1667, 0.3333, 0.3994], ["N", 0.3333, 0.6667, 0.3994], ["N", 0.3333, 0.1667, 0.3994], ["N", 0.5, 0.5, 0.3994], ["N", 0.6667, 0.8333, 0.3994], ["N", 0.5, 0.0, 0.3994], ["N", 0.6667, 0.3333, 0.3994], ["N", 0.8333, 0.6667, 0.3994], ["N", 0.8333, 0.1667, 0.3994], ["Ga", 0.0, 0.5, 0.3596], ["Ga", 0.1667, 0.8333, 0.3596], ["Ga", 0.0, 0.0, 0.3596], ["Ga", 0.1667, 0.3333, 0.3596], ["Ga", 0.3333, 0.6667, 0.3596], ["Ga", 0.3333, 0.1667, 0.3596], ["Ga", 0.5, 0.5, 0.3596], ["Ga", 0.6667, 0.8333, 0.3596], ["Ga", 0.5, 0.0, 0.3596], ["Ga", 0.6667, 0.3333, 0.3596], ["Ga", 0.8333, 0.6667, 0.3596], ["Ga", 0.8333, 0.1667, 0.3596], ["N", 0.1667, 0.6667, 0.3466], ["N", 0.3333, 1.0, 0.3466], ["N", 0.1667, 0.1667, 0.3466], ["N", 0.3333, 0.5, 0.3466], ["N", 0.5, 0.8333, 0.3466], ["N", 0.5, 0.3333, 0.3466], ["N", 0.6667, 0.6667, 0.3466], ["N", 0.8333, 1.0, 0.3466], ["N", 0.6667, 0.1667, 0.3466], ["N", 0.8333, 0.5, 0.3466], ["N", 0.0, 0.8333, 0.3466], ["N", 1.0, 0.3333, 0.3466], ["H", 0.3333, 1.0, 0.3258], ["H", 0.1667, 0.1667, 0.3258], ["H", 0.3333, 0.5, 0.3258], ["H", 0.5, 0.8333, 0.3258], ["H", 0.6667, 0.6667, 0.3258], ["H", 0.6667, 0.1667, 0.3258], ["H", 0.8333, 0.5, 0.3258], ["H", 0.0, 0.8333, 0.3258], ["H", 1.0, 0.3333, 0.3258], ["Ga", 0.9977, 0.4982, 0.999], ["Ga", 0.1712, 0.8338, 0.9984], ["Ga", 0.0026, 0.9991, 0.0004], ["Ga", 0.1669, 0.3315, 0.0007], ["Ga", 0.3302, 0.6655, 0.0009], ["Ga", 0.3335, 0.165, 0.9997], ["Ga", 0.501, 0.5015, 0.0009], ["Ga", 0.6665, 0.8328, 0.9988], ["Ga", 0.5038, 0.0035, 0.0004], ["Ga", 0.665, 0.3332, 0.0], ["Ga", 0.8409, 0.6729, 0.9994], ["Ga", 0.8342, 0.1657, 0.002], ["N", 0.1637, 0.6646, 0.0128], ["N", 0.3358, 0.0, 0.0128], ["N", 0.1688, 0.167, 0.0135], ["N", 0.3339, 0.5002, 0.013], ["N", 0.4998, 0.8335, 0.0126], ["N", 0.5005, 0.3345, 0.0131], ["N", 0.6698, 0.6688, 0.0124], ["N", 0.8325, 0.9968, 0.0131], ["N", 0.6682, 0.1697, 0.0134], ["N", 0.8324, 0.5005, 0.0124], ["N", 0.0061, 0.8343, 0.013], ["N", 0.0015, 0.3335, 0.0134], ["Ga", 0.1657, 0.6666, 0.0525], ["Ga", 0.3332, 0.9997, 0.0525], ["Ga", 0.1671, 0.1667, 0.0528], ["Ga", 0.3333, 0.4999, 0.0529], ["Ga", 0.5003, 0.8336, 0.0526], ["Ga", 0.5, 0.3332, 0.0528], ["Ga", 0.6676, 0.6675, 0.0524], ["Ga", 0.8331, 0.9989, 0.0528], ["Ga", 0.6665, 0.1673, 0.0531], ["Ga", 0.8333, 0.5002, 0.0523], ["Ga", 0.0012, 0.8333, 0.0526], ["Ga", 0.0006, 0.334, 0.0529], ["N", 0.0, 0.5, 0.0659], ["N", 0.1667, 0.8333, 0.0659], ["N", 0.0, 0.0, 0.0659], ["N", 0.1667, 0.3333, 0.0659], ["N", 0.3333, 0.6667, 0.0659], ["N", 0.3333, 0.1667, 0.0659], ["N", 0.5, 0.5, 0.0659], ["N", 0.6667, 0.8333, 0.0659], ["N", 0.5, 0.0, 0.0659], ["N", 0.6667, 0.3333, 0.0659], ["N", 0.8333, 0.6667, 0.0659], ["N", 0.8333, 0.1667, 0.0659], ["Ga", 0.0, 0.5, 0.1057], ["Ga", 0.1667, 0.8333, 0.1057], ["Ga", 0.0, 0.0, 0.1057], ["Ga", 0.1667, 0.3333, 0.1057], ["Ga", 0.3333, 0.6667, 0.1057], ["Ga", 0.3333, 0.1667, 0.1057], ["Ga", 0.5, 0.5, 0.1057], ["Ga", 0.6667, 0.8333, 0.1057], ["Ga", 0.5, 0.0, 0.1057], ["Ga", 0.6667, 0.3333, 0.1057], ["Ga", 0.8333, 0.6667, 0.1057], ["Ga", 0.8333, 0.1667, 0.1057], ["N", 0.1667, 0.6667, 0.1187], ["N", 0.3333, 1.0, 0.1187], ["N", 0.1667, 0.1667, 0.1187], ["N", 0.3333, 0.5, 0.1187], ["N", 0.5, 0.8333, 0.1187], ["N", 0.5, 0.3333, 0.1187], ["N", 0.6667, 0.6667, 0.1187], ["N", 0.8333, 1.0, 0.1187], ["N", 0.6667, 0.1667, 0.1187], ["N", 0.8333, 0.5, 0.1187], ["N", 0.0, 0.8333, 0.1187], ["N", 1.0, 0.3333, 0.1187], ["Ga", 0.1667, 0.6667, 0.1586], ["Ga", 0.3333, 1.0, 0.1586], ["Ga", 0.1667, 0.1667, 0.1586], ["Ga", 0.3333, 0.5, 0.1586], ["Ga", 0.5, 0.8333, 0.1586], ["Ga", 0.5, 0.3333, 0.1586], ["Ga", 0.6667, 0.6667, 0.1586], ["Ga", 0.8333, 1.0, 0.1586], ["Ga", 0.6667, 0.1667, 0.1586], ["Ga", 0.8333, 0.5, 0.1586], ["Ga", 0.0, 0.8333, 0.1586], ["Ga", 1.0, 0.3333, 0.1586], ["N", 0.0, 0.5, 0.1716], ["N", 0.1667, 0.8333, 0.1716], ["N", 0.0, 0.0, 0.1716], ["N", 0.1667, 0.3333, 0.1716], ["N", 0.3333, 0.6667, 0.1716], ["N", 0.3333, 0.1667, 0.1716], ["N", 0.5, 0.5, 0.1716], ["N", 0.6667, 0.8333, 0.1716], ["N", 0.5, 0.0, 0.1716], ["N", 0.6667, 0.3333, 0.1716], ["N", 0.8333, 0.6667, 0.1716], ["N", 0.8333, 0.1667, 0.1716], ["Ga", 0.0, 0.5, 0.2114], ["Ga", 0.1667, 0.8333, 0.2114], ["Ga", 0.0, 0.0, 0.2114], ["Ga", 0.1667, 0.3333, 0.2114], ["Ga", 0.3333, 0.6667, 0.2114], ["Ga", 0.3333, 0.1667, 0.2114], ["Ga", 0.5, 0.5, 0.2114], ["Ga", 0.6667, 0.8333, 0.2114], ["Ga", 0.5, 0.0, 0.2114], ["Ga", 0.6667, 0.3333, 0.2114], ["Ga", 0.8333, 0.6667, 0.2114], ["Ga", 0.8333, 0.1667, 0.2114], ["N", 0.1667, 0.6667, 0.2245], ["N", 0.3333, 1.0, 0.2245], ["N", 0.1667, 0.1667, 0.2245], ["N", 0.3333, 0.5, 0.2245], ["N", 0.5, 0.8333, 0.2245], ["N", 0.5, 0.3333, 0.2245], ["N", 0.6667, 0.6667, 0.2245], ["N", 0.8333, 1.0, 0.2245], ["N", 0.6667, 0.1667, 0.2245], ["N", 0.8333, 0.5, 0.2245], ["N", 0.0, 0.8333, 0.2245], ["N", 1.0, 0.3333, 0.2245], ["H", 0.3333, 1.0, 0.2452], ["H", 0.1667, 0.1667, 0.2452], ["H", 0.3333, 0.5, 0.2452], ["H", 0.5, 0.8333, 0.2452], ["H", 0.6667, 0.6667, 0.2452], ["H", 0.6667, 0.1667, 0.2452], ["H", 0.8333, 0.5, 0.2452], ["H", 0.0, 0.8333, 0.2452], ["H", 1.0, 0.3333, 0.2452], ["O", 0.7226, 0.1909, 0.916], ["O", 0.3757, 0.8129, 0.7072], ["Zn", 0.1767, 0.3525, 0.685], ["Zn", 0.7242, 0.7368, 0.7318], ["Zn", 0.3202, 0.1579, 0.6824], ["O", 0.5059, 0.0049, 0.6092], ["O", 0.5517, 0.5672, 0.7538], ["Zn", 0.3019, 0.8215, 0.7414], ["O", 0.6254, 0.3109, 0.8652], ["Zn", 0.452, 0.385, 0.733], ["Zn", 0.9822, 0.9983, 0.8936], ["O", 0.4282, 0.9805, 0.7662], ["Zn", 0.6202, 0.2979, 0.6796], ["O", 0.8327, 0.6672, 0.6092], ["Zn", 0.3946, 0.9528, 0.8404], ["O", 0.0716, 0.9049, 0.9077], ["O", 0.2865, 0.8299, 0.873], ["O", 0.6422, 0.8297, 0.9608], ["O", 0.068, 0.8906, 0.8028], ["Zn", 0.6252, 0.7992, 0.6733], ["O", 0.8653, 0.6961, 0.7196], ["Zn", 0.0031, 0.1538, 0.9483], ["Zn", 0.2507, 0.9521, 0.8969], ["Zn", 0.4906, 0.1784, 0.6254], ["O", 0.1848, 0.8365, 0.9608], ["O", 0.9688, 0.5862, 0.8419], ["Zn", 0.1648, 0.5013, 0.6265], ["O", 0.9564, 0.4807, 0.7197], ["Zn", 0.9562, 0.7437, 0.7564], ["O", 0.7929, 0.762, 0.8211], ["O", 0.0045, 0.0012, 0.6083], ["O", 0.0965, 0.1981, 0.8804], ["O", 0.3569, 0.358, 0.8553], ["Zn", 0.1956, 0.0393, 0.7425], ["O", 0.7229, 0.2899, 0.814], ["Zr", 0.9588, 0.9888, 0.7926], ["O", 0.8685, 0.0511, 0.9182], ["Zn", 0.3982, 0.9484, 0.6761], ["O", 0.2628, 0.7763, 0.6566], ["O", 0.8272, 0.1566, 0.9645], ["O", 0.3305, 0.6613, 0.6082], ["Zn", 0.3065, 0.6595, 0.6771], ["O", 0.8941, 0.0601, 0.6565], ["Zn", 0.0118, 0.6779, 0.6288], ["Zn", 0.0971, 0.5159, 0.7493], ["O", 0.789, 0.011, 0.8098], ["O", 0.4962, 0.4977, 0.6086], ["Zn", 0.7313, 0.1326, 0.8262], ["O", 0.5877, 0.7608, 0.7144], ["O", 0.5256, 0.6911, 0.8079], ["Zn", 0.6711, 0.0036, 0.6286], ["O", 0.602, 0.4373, 0.705], ["O", 0.1618, 0.8293, 0.6075], ["Zn", 0.3366, 0.8391, 0.6222], ["O", 0.3187, 0.6589, 0.9628], ["O", 0.5785, 0.9838, 0.8534], ["Zn", 0.9425, 0.7068, 0.8185], ["Zn", 0.8749, 0.2713, 0.7339], ["Zn", 0.6839, 0.5197, 0.9533], ["O", 0.9033, 0.5772, 0.6593], ["Zr", 0.4132, 0.7417, 0.8831], ["O", 0.432, 0.1143, 0.9032], ["O", 0.1684, 0.3272, 0.9624], ["O", 0.852, 0.9589, 0.864], ["Zn", 0.6049, 0.1373, 0.8822], ["Zn", 0.8216, 0.402, 0.7825], ["O", 0.0796, 0.3839, 0.9122], ["O", 0.3489, 0.1758, 0.9627], ["Zn", 0.9092, 0.2313, 0.8968], ["O", 0.8296, 0.1695, 0.6097], ["O", 0.5405, 0.3691, 0.6515], ["Zn", 0.0015, 0.164, 0.625], ["O", 0.7842, 0.2895, 0.6665], ["Zn", 0.1619, 0.659, 0.8465], ["Zn", 0.1158, 0.2217, 0.7311], ["Zn", 0.9766, 0.1592, 0.8481], ["O", 0.667, 0.3282, 0.6082], ["Zn", 0.4132, 0.6102, 0.7334], ["Zn", 0.782, 0.4917, 0.7245], ["Zn", 0.5789, 0.9298, 0.7134], ["Zr", 0.6835, 0.0001, 0.9369], ["O", 0.5498, 0.7017, 0.8639], ["O", 0.5681, 0.4594, 0.8139], ["Zn", 0.2572, 0.1877, 0.8328], ["O", 0.6101, 0.9654, 0.668], ["O", 0.4727, 0.1323, 0.7009], ["Zn", 0.5512, 0.2855, 0.8257], ["Zn", 0.4653, 0.2982, 0.8842], ["Zn", 0.5627, 0.528, 0.6748], ["Zn", 0.8297, 0.3368, 0.6276], ["Zn", 0.351, 0.8412, 0.9476], ["Zn", 0.4874, 0.1586, 0.942], ["O", 0.9976, 0.4973, 0.6099], ["Zn", 0.8237, 0.3242, 0.9463], ["O", 0.0828, 0.1451, 0.8197], ["O", 0.3715, 0.1045, 0.8258], ["O", 0.3647, 0.596, 0.912], ["O", 0.6902, 0.1128, 0.7252], ["O", 0.4487, 0.6149, 0.6631], ["Zn", 0.335, 0.3253, 0.9471], ["O", 0.5058, 0.5069, 0.962], ["O", 0.3517, 0.0608, 0.652], ["Zn", 0.9029, 0.7257, 0.6802], ["O", 0.8641, 0.2456, 0.8586], ["O", 0.1632, 0.3345, 0.6097], ["O", 0.9849, 0.2338, 0.7061], ["O", 0.7301, 0.7132, 0.6624], ["O", 0.2897, 0.6467, 0.7579], ["Zn", 0.0239, 0.8485, 0.9454], ["Zr", 0.6998, 0.856, 0.8393], ["O", 0.2273, 0.2457, 0.661], ["Zn", 0.1755, 0.9939, 0.6291], ["O", 0.1362, 0.4799, 0.6659], ["Zr", 0.6639, 0.6233, 0.7891], ["Zn", 0.3779, 0.7147, 0.7939], ["O", 0.8498, 0.6816, 0.9615], ["Zr", 0.2421, 0.3998, 0.8879], ["O", 0.6876, 0.3401, 0.7516], ["O", 0.0661, 0.0953, 0.7609], ["Zn", 0.1535, 0.4927, 0.9449], ["O", 0.9609, 0.36, 0.7685], ["O", 0.8429, 0.5931, 0.7835], ["Zr", 0.53, 0.1525, 0.7419], ["O", 0.257, 0.564, 0.8628], ["Zn", 0.4963, 0.6612, 0.6244], ["O", 0.0221, 0.8852, 0.6561], ["Zn", 0.4799, 0.6558, 0.9449], ["Zn", 0.8515, 0.8407, 0.631], ["O", 0.8167, 0.8151, 0.767], ["Zn", 0.9659, 0.4721, 0.6802], ["O", 0.9867, 0.4762, 0.9618], ["O", 0.3243, 0.1697, 0.6069], ["O", 0.1535, 0.8529, 0.7527], ["O", 0.2887, 0.4128, 0.7206], ["Zn", 0.3388, 0.3307, 0.6285], ["Zn", 0.825, 0.4, 0.8487], ["Zn", 0.0385, 0.0479, 0.6759], ["O", 0.008, 0.9978, 0.9636], ["O", 0.38, 0.2041, 0.749], ["O", 0.1578, 0.0903, 0.7071], ["O", 0.2854, 0.7892, 0.8154], ["Zn", 0.2548, 0.924, 0.7913], ["O", 0.3741, 0.3563, 0.9096], ["O", 0.5192, 0.0157, 0.9622], ["Zn", 0.4738, 0.535, 0.8375], ["Zn", 0.677, 0.5031, 0.6258], ["Zn", 0.8128, 0.1399, 0.681], ["O", 0.666, 0.8343, 0.6111], ["O", 0.4972, 0.8774, 0.9166], ["O", 0.6601, 0.3364, 0.9607]]}, "definitions": "The barrier for holes is the channel's valence edge less the insulator's, and that for electrons is the insulator's conduction edge less the channel's. By our own rule, the glass's valence edge passes over one filled level for every 20 anions, which in oxides usually puts it 0.2 to 0.7 eV under the highest, and with nitrogen can put it further. Its conduction edge passes over up to as many empty levels that are spread over fewer than ten atoms.", "run_times": ["r²SCAN and HSE06 on the channel's crystal (4 atoms): 11 s on 16 vCPUs (Intel Xeon).", "melt, quench and vibrations of the glass with PET-MAD, 6 runs (134 atoms): 2,871 to 3,085 s each on 4 vCPUs (AMD EPYC).", "r²SCAN relaxation of the glass in the DFT code, 6 runs (134 atoms): 192 to 820 s each on 16 vCPUs (AMD EPYC, Intel Xeon).", "levels of the glass in the DFT code, once with HSE06 and twice with dielectric-dependent PBE0, 6 runs (134 atoms): 472 to 1,155 s each on 16 vCPUs (AMD EPYC, Intel Xeon).", "melt and quench of the insulator on the channel with PET-MAD, 10 runs (318 atoms): 826 to 4,331 s each on 16 vCPUs (AMD EPYC, Intel Xeon).", "r²SCAN relaxation of the stack in the DFT code, 10 runs (408 atoms): 367 to 699 s each on 16 vCPUs (AMD EPYC, Intel Xeon)."]}